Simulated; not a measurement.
{"material": "amorphous SiO₂/largely crystalline HfO₂ with an oxide layer of 75% Zr and 25% Al", "family": "dipole layers between amorphous silica and largely crystalline hafnia", "design": {"dopant": "Zr", "codopant": "Al", "share": 25}, "added_cations_1e14_per_cm2": {"Al": 1.81, "Zr": 5.44}, "method": "Learned potentials made this structure. NEP89 quenched the two films, and PET-MAD relaxed them, and then, with every mass set to 25 u, melted the middle of the stack at 5000 K, held it at 3200 K for 4.5 ps, cooled it to 1400 K in 9 ps and then to 100 K, and relaxed it. r²SCAN at 500 eV (PAW, Γ point, dipole correction) then relaxed it for up to 12 steps, towards 0.12 eV/Å. Atoms tagged 0 stayed where the potentials put them, and those tagged 2 moved as one body. The undoped stacks' and crystalline oxides' values were calculated beforehand in the DFT code, with the same PAW files. A threshold shift is the vacuum step of a blank, which is the same stack with a layer of HfO₂, less this stack's.", "check_against_measurements": "This method missed its check: for six elements, differences between mean shifts were 0.32 V off, where 0.25 was allowed and predicting no change gives 0.44. That supports a large change's direction, and not its size. The other quantities are unchecked. Measured with Al alone, in other stacks: +40 mV for each 10¹⁴/cm² (Suarez-Segovia et al., IEEE Electron Device Letters), and +0.12 V for 0.56 nm of its oxide (Zheng et al., IEEE Transactions on Electron Devices, 2022). No measured shift was compared for Zr.", "limits": "There is no silicon channel, gate metal or fixed charge, and the layer was put at the interface by hand. The potentials have no explicit long-range electrostatics. PET-MAD's energies favour large dipoles more than r²SCAN's do, so it probably exaggerates differences between layers. The slab's free faces can set its gap. The melt's height is fixed by an assumed volume for each oxide, which the added thickness mostly repeats.", "note": "This is one small glass. Its step scatters from glass to glass by 0.6 to 1.2 V, depending on the layer, so only the mean of many is a prediction. A state's shares are as the DFT code divides it among the atoms, and another division would give other shares.", "zero_of_the_shifts": "The blank only adds HfO₂ to HfO₂, which should shift nothing, yet its vacuum step lies 0.26 ± 0.05 V from that of the stack with no layer, for an unknown cause. So the zero of these shifts is unsure by about that much, and those from the blank were mostly more negative than the measured ones. This layer's mean shift is negative from the blank and positive from the stack with no layer, so the calculation doesn't show which way it moves a threshold.", "threshold_shift_of_all_cells_V": {"mean": -0.049, "standard_error": 0.066, "cells": 128, "mean_from_the_stack_with_no_layer": 0.216}, "r2SCAN": {"vacuum_step_hafnia_less_silica_eV": -2.088, "slab_gap_eV": 4.007, "highest_filled_state_shares": {"O": 0.96, "Si": 0.01, "Hf": 0.01, "Zr": 0.02, "Al": 0.01}, "lowest_empty_state_shares": {"O": 0.38, "Si": 0.0, "Hf": 0.6, "Zr": 0.01, "Al": 0.0}, "threshold_shift_V": 0.943, "largest_force_left_eV_per_angstrom": 0.116, "dopants": {"Al": {"effective_coordination_number": 3.84, "oxygen_bond_angstrom": 1.769, "share_of_its_oxygens_on_Si": 0.12, "share_of_its_oxygens_on_Hf": 0.62}, "Zr": {"effective_coordination_number": 5.01, "oxygen_bond_angstrom": 2.066, "share_of_its_oxygens_on_Si": 0.39, "share_of_its_oxygens_on_Hf": 0.54}}, "Si_O_Si_bridges": 41, "oxygens_on_one_Si": 15, "O_O_bonds": 0}, "structure_from_the_learned_potentials": {"cell_angstrom": [10.5, 10.5, 29.0], "elements": "O O O O O O O O O Si O O Si Si O Si Si Si O O O O O O O Si O O O O O Si O O O O O O O O O O Si Si Si O Si O O O Si O O O Si Si O O Si Si Si O Si O Si Si O O Si O Si Si O Hf O O Hf Hf Hf O O Hf Hf O O O O Hf O O O O Hf Hf Hf Hf Hf O O O O Hf Hf O O O Hf O Hf O O O Hf Hf O O Hf O O Hf O Hf O O O Hf Hf O O O O O O Hf O O O O O O O O O O O O Zr O Zr O O Zr O Zr O Zr O Al O Al O O Zr O O O O", "tags": "01101110110101000101001000100111001000011100110111111101000100000100111121112212122111121122111111222112222212221121222222121221111122122212111111111111111111111111111", "positions_angstrom": [[2.528, 2.356, 7.789], [2.658, 7.442, 10.781], [9.098, 0.826, 10.17], [9.384, 2.866, 5.516], [1.574, 1.909, 12.428], [10.039, 3.807, 11.801], [9.446, 8.654, 13.487], [5.701, 1.542, 8.174], [4.153, 1.808, 10.298], [3.322, 7.659, 9.359], [9.777, 0.232, 5.786], [1.096, 8.012, 12.561], [1.121, 2.605, 8.563], [7.567, 0.769, 10.708], [4.651, 5.591, 5.246], [5.046, 5.304, 8.4], [5.757, 1.38, 6.561], [10.046, 10.09, 9.708], [10.267, 6.33, 7.601], [6.978, 4.351, 14.423], [6.161, 8.542, 7.904], [0.676, 4.146, 8.406], [5.812, 9.137, 13.564], [8.3, 8.687, 6.234], [2.06, 7.514, 8.387], [2.782, 2.344, 6.17], [1.788, 6.504, 14.58], [6.246, 7.569, 5.461], [6.214, 5.723, 7.368], [9.769, 8.819, 10.714], [1.115, 10.485, 9.798], [9.061, 5.065, 11.41], [2.756, 3.814, 5.482], [6.211, 10.37, 6.087], [6.799, 2.169, 10.453], [10.495, 1.789, 7.721], [9.468, 9.701, 8.24], [2.093, 6.323, 6.077], [4.251, 1.66, 5.948], [4.125, 9.099, 9.302], [1.352, 2.627, 10.173], [6.716, 10.184, 9.828], [6.706, 8.83, 6.407], [8.045, 3.649, 6.102], [2.658, 8.27, 12.159], [1.897, 9.456, 14.506], [3.29, 5.213, 6.065], [2.939, 1.571, 17.309], [8.477, 5.513, 17.692], [4.544, 6.592, 9.224], [9.854, 5.586, 16.722], [5.433, 4.013, 9.281], [7.649, 0.374, 12.248], [9.575, 6.48, 11.998], [1.117, 7.121, 7.116], [6.463, 5.093, 13.098], [1.428, 1.684, 5.521], [7.371, 4.934, 5.274], [9.78, 4.975, 8.368], [1.09, 3.308, 11.753], [6.162, 5.963, 5.763], [6.855, 2.518, 6.126], [9.676, 9.382, 6.669], [8.59, 4.231, 7.542], [10.389, 1.69, 6.09], [5.765, 8.956, 9.463], [3.717, 4.89, 7.595], [0.492, 8.458, 6.424], [5.569, 7.904, 12.509], [9.138, 5.244, 9.804], [5.465, 2.401, 9.554], [9.988, 8.036, 12.099], [3.644, 8.991, 23.754], [1.961, 3.213, 16.714], [9.662, 6.596, 15.527], [5.567, 8.523, 19.542], [1.894, 2.59, 23.324], [1.895, 7.839, 23.321], [9.59, 2.103, 16.662], [7.146, 6.55, 23.69], [3.643, 2.58, 19.669], [3.644, 5.175, 22.223], [5.395, 7.838, 23.322], [1.971, 9.952, 18.336], [6.841, 2.78, 19.783], [8.748, 2.97, 18.276], [7.194, 5.681, 19.967], [0.148, 10.425, 22.223], [2.493, 4.909, 17.746], [3.615, 5.566, 20.193], [0.142, 3.741, 23.747], [5.393, 9.305, 21.934], [2.084, 1.365, 19.378], [7.014, 4.137, 18.26], [5.3, 6.581, 19.64], [10.467, 9.303, 18.549], [5.273, 1.519, 19.672], [8.631, 8.299, 18.746], [0.145, 6.551, 23.69], [3.646, 1.301, 23.696], [1.895, 4.054, 21.932], [0.478, 7.963, 14.753], [4.013, 9.268, 18.419], [8.897, 9.309, 21.93], [1.897, 1.328, 21.742], [8.898, 6.58, 21.736], [8.894, 2.588, 23.317], [0.146, 8.992, 23.748], [8.718, 1.497, 19.653], [7.142, 3.739, 23.743], [5.391, 1.326, 21.736], [7.146, 1.299, 23.687], [9.182, 6.48, 19.487], [1.788, 6.162, 19.411], [5.394, 6.577, 21.738], [7.013, 9.564, 15.904], [5.393, 2.589, 23.317], [8.894, 4.058, 21.929], [8.9, 1.329, 21.734], [0.144, 5.174, 22.222], [1.897, 6.576, 21.738], [7.145, 10.423, 22.221], [0.035, 0.294, 20.022], [3.645, 3.742, 23.749], [0.251, 6.316, 17.884], [7.144, 5.174, 22.222], [3.645, 10.424, 22.227], [0.14, 5.178, 20.134], [2.966, 3.823, 15.157], [3.42, 7.267, 18.344], [3.723, 0.008, 20.078], [0.497, 7.805, 19.76], [1.898, 9.303, 21.93], [8.896, 7.841, 23.318], [8.965, 0.366, 17.885], [3.644, 6.55, 23.694], [0.145, 1.3, 23.693], [5.392, 4.056, 21.927], [0.803, 1.608, 15.768], [7.145, 8.99, 23.747], [7.246, 0.182, 19.997], [3.85, 9.378, 16.351], [0.355, 9.141, 16.55], [8.256, 1.811, 15.234], [0.713, 2.363, 18.375], [5.92, 7.85, 17.296], [7.064, 9.44, 17.961], [10.377, 4.066, 16.343], [1.98, 10.438, 16.124], [7.544, 4.807, 11.893], [5.848, 1.529, 14.366], [2.518, 0.884, 10.977], [3.075, 9.795, 11.983], [7.183, 0.206, 14.149], [5.311, 5.287, 18.063], [3.134, 5.231, 13.794], [4.34, 6.402, 15.568], [6.681, 2.831, 15.177], [2.03, 4.503, 12.239], [3.886, 5.853, 17.165], [6.321, 3.06, 16.847], [5.464, 0.237, 18.086], [5.244, 8.23, 15.48], [4.908, 4.781, 12.843], [6.458, 6.765, 13.256], [3.952, 7.533, 12.937], [5.876, 8.11, 10.936]]}, "structure_after_r2SCAN": {"cell_angstrom": [10.5, 10.5, 29.0], "elements": "O O O O O O O O O Si O O Si Si O Si Si Si O O O O O O O Si O O O O O Si O O O O O O O O O O Si Si Si O Si O O O Si O O O Si Si O O Si Si Si O Si O Si Si O O Si O Si Si O Hf O O Hf Hf Hf O O Hf Hf O O O O Hf O O O O Hf Hf Hf Hf Hf O O O O Hf Hf O O O Hf O Hf O O O Hf Hf O O Hf O O Hf O Hf O O O Hf Hf O O O O O O Hf O O O O O O O O O O O O Zr O Zr O O Zr O Zr O Zr O Al O Al O O Zr O O O O", "tags": "01101110110101000101001000100111001000011100110111111101000100000100111121112212122111121122111111222112222212221121222222121221111122122212111111111111111111111111111", "positions_angstrom": [[2.528, 2.356, 7.789], [2.702, 7.535, 10.921], [9.119, 0.836, 10.107], [9.384, 2.866, 5.516], [1.536, 1.76, 12.396], [10.128, 3.789, 11.804], [9.436, 8.595, 13.507], [5.701, 1.542, 8.174], [4.164, 1.804, 10.299], [3.277, 7.65, 9.454], [9.777, 0.232, 5.786], [1.041, 7.828, 12.513], [1.121, 2.605, 8.563], [7.592, 0.736, 10.656], [4.651, 5.591, 5.246], [5.046, 5.304, 8.4], [5.757, 1.38, 6.561], [10.054, 10.07, 9.7], [10.267, 6.33, 7.601], [7.072, 3.947, 14.291], [6.161, 8.542, 7.904], [0.676, 4.146, 8.406], [6.085, 8.833, 13.44], [8.3, 8.687, 6.234], [2.06, 7.514, 8.387], [2.782, 2.344, 6.17], [1.984, 6.132, 14.489], [6.246, 7.569, 5.461], [6.214, 5.723, 7.368], [9.727, 8.811, 10.722], [1.131, 10.401, 9.802], [9.125, 5.008, 11.395], [2.756, 3.814, 5.482], [6.211, 10.37, 6.087], [6.806, 2.131, 10.457], [10.495, 1.789, 7.721], [9.468, 9.701, 8.24], [2.093, 6.323, 6.077], [4.251, 1.66, 5.948], [4.144, 9.071, 9.361], [1.363, 2.548, 10.153], [6.702, 10.136, 9.85], [6.706, 8.83, 6.407], [8.045, 3.649, 6.102], [2.703, 8.284, 12.447], [2.354, 8.82, 14.144], [3.29, 5.213, 6.065], [3.394, 0.966, 17.0], [8.965, 4.913, 17.547], [4.488, 6.56, 9.251], [10.288, 5.024, 16.529], [5.453, 4.009, 9.278], [7.781, 0.268, 12.163], [9.486, 6.445, 12.047], [1.117, 7.121, 7.116], [6.559, 4.77, 13.012], [1.428, 1.684, 5.521], [7.371, 4.934, 5.274], [9.78, 4.975, 8.368], [1.13, 3.176, 11.714], [6.162, 5.963, 5.763], [6.855, 2.518, 6.126], [9.676, 9.382, 6.669], [8.59, 4.231, 7.542], [10.389, 1.69, 6.09], [5.779, 8.894, 9.458], [3.717, 4.89, 7.595], [0.492, 8.458, 6.424], [5.674, 7.654, 12.388], [9.19, 5.263, 9.813], [5.474, 2.396, 9.552], [9.954, 7.998, 12.08], [4.143, 8.392, 23.542], [2.392, 2.64, 16.509], [9.905, 6.032, 15.353], [6.054, 7.954, 19.347], [2.394, 1.991, 23.112], [2.394, 7.24, 23.109], [10.004, 1.539, 16.415], [7.646, 5.951, 23.478], [4.139, 1.962, 19.414], [4.143, 4.576, 22.011], [5.894, 7.239, 23.11], [2.446, 9.374, 18.058], [7.341, 2.174, 19.614], [9.224, 2.379, 18.066], [7.676, 5.106, 19.784], [0.647, 9.826, 22.011], [2.975, 4.31, 17.571], [4.105, 4.98, 19.987], [0.642, 3.142, 23.535], [5.893, 8.706, 21.722], [2.57, 0.767, 19.158], [7.497, 3.563, 18.126], [5.782, 6.017, 19.446], [10.96, 8.724, 18.326], [5.768, 0.907, 19.455], [9.127, 7.712, 18.497], [0.645, 5.952, 23.478], [4.145, 0.702, 23.484], [2.394, 3.455, 21.72], [0.597, 7.468, 14.602], [4.508, 8.674, 18.155], [9.396, 8.71, 21.718], [2.396, 0.729, 21.53], [9.397, 5.981, 21.524], [9.394, 1.989, 23.105], [0.645, 8.394, 23.536], [9.213, 0.906, 19.432], [7.641, 3.14, 23.531], [5.891, 0.727, 21.524], [7.645, 0.7, 23.475], [9.678, 5.922, 19.297], [2.279, 5.568, 19.2], [5.894, 5.978, 21.526], [7.48, 8.968, 15.735], [5.892, 1.99, 23.105], [9.393, 3.459, 21.717], [9.4, 0.73, 21.522], [0.643, 4.575, 22.01], [2.396, 5.977, 21.526], [7.644, 9.824, 22.009], [0.529, -0.32, 19.806], [4.144, 3.143, 23.537], [0.733, 5.784, 17.628], [7.643, 4.576, 22.01], [4.144, 9.825, 22.015], [0.626, 4.601, 19.915], [3.24, 3.372, 14.922], [3.87, 6.694, 18.165], [4.21, -0.602, 19.846], [0.973, 7.228, 19.546], [2.397, 8.704, 21.718], [9.395, 7.242, 23.106], [9.465, -0.201, 17.655], [4.144, 5.95, 23.482], [0.644, 0.701, 23.481], [5.892, 3.457, 21.715], [1.229, 1.001, 15.582], [7.644, 8.392, 23.535], [7.748, -0.416, 19.779], [4.284, 8.805, 16.092], [0.813, 8.627, 16.285], [8.641, 1.422, 15.025], [1.23, 1.825, 18.21], [6.265, 7.329, 17.105], [7.534, 8.848, 17.756], [10.819, 3.513, 16.137], [2.479, 9.864, 15.847], [7.627, 4.623, 11.809], [6.18, 1.004, 14.378], [2.577, 0.779, 10.945], [3.177, 9.776, 12.01], [7.573, -0.265, 14.019], [5.805, 4.751, 17.862], [3.334, 4.885, 13.666], [4.661, 5.872, 15.391], [7.006, 2.372, 15.024], [2.161, 4.315, 12.145], [4.348, 5.283, 16.995], [6.758, 2.53, 16.724], [5.944, -0.344, 17.857], [5.707, 7.634, 15.223], [5.04, 4.463, 12.642], [6.497, 6.466, 13.243], [4.112, 7.353, 12.896], [6.017, 7.92, 10.842]]}, "run_times": ["melt and quench of 2 cells with the learned potential PET-MAD, 64 runs (167 atoms): 2,811 to 7,148 s each on 4 vCPUs (AMD EPYC, Intel Xeon).", "r²SCAN relaxation, 128 runs (167 atoms): 130 to 963 s each on 16 vCPUs (AMD EPYC, Intel Xeon).", "HSE06 single point, 4 runs (167 atoms): 444 to 1,041 s each on 16 vCPUs (AMD EPYC, Intel Xeon)."]}